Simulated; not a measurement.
{"formula": "La3Y", "space_group": "P-6m2", "property": "magnetic moments under pressure", "method": {"name": "r²SCAN, from cells of slightly less and more volume with the shape and atoms relaxed, at 0 K", "program": "dft", "known_error": "In our tests of r²SCAN on three strongly magnetic metals, the net moment's fall with pressure was within 12% of the measured one in two of them, but three times too small in YFe₂, and in 29 crystals whose d ln m/d ln V was 1 or more, another meta-GGA found no magnetic order in half, and typically differed by a factor of two in the rest."}, "notes": ["The remaining notes are on the crystal's structure and ground state.", "r²SCAN can give a metal moments that are too large, or that the real one lacks, and can choose the wrong order."], "caution": "Some of these results are doubtful; see the notes after them.", "values": {"log_moment_slope_with_log_volume": null, "hydrostatic_bulk_modulus_GPa": 26.7}, "structure": {"cell": {"a": 3.756, "c": 12.031}, "sites": [["La", "1a", 0, 0, 0], ["La", "2h", "1/3", "2/3", 0.2526], ["Y", "1f", "2/3", "1/3", 0.5]], "relaxed_in": "r²SCAN", "starting_structure": "a guess, made by putting other elements into another crystal's structure, and relaxing or resizing it with learned potentials"}, "ground_state": {"method": "r²SCAN", "program": "dft", "energy_above_hull_meV_per_atom": 0, "magnetic_order": "antiferromagnetic"}, "notes_on_the_results": {"notes": ["With 2% less and more volume (steps of 0.02 in ln V), and the shape and atoms relaxed, in the same magnetic order, the pressure changes by +0.55 and −0.52 GPa, which is a bulk modulus of 26.7 GPa. Each 1% of volume changes a by 0.32% and c by 0.35%.", "The integral of the spin density's size, which is 0.46 μB per atom, changes by −2.41% when squeezed and by +0.31% when stretched. Those make no single slope, as where the spin state changes. The squeezed side alone gives a d ln m/d ln V of 1.21 and the stretched side 0.16, and neither counts as a result."]}, "run_times": {"this_property": ["r²SCAN relaxation in a fixed cell, 6 runs (8 atoms, 400 k-points, spin-polarised): from 57 s (1 step) to 1.7 min (3 steps) on 16 vCPUs (AMD EPYC), summing to 7.5 min."]}}